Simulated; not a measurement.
{"formula": "U3F12·H2O", "space_group": "Cm", "property": "electric field gradients and quadrupole couplings", "method": {"name": "r²SCAN+U (U = 1 eV on uranium)", "program": "dft", "known_error": "In our tests on 74 crystals, none a known magnet or with a U, 83 quadrupole couplings lay typically 10% from the measured ones, but small ones can be far off, and in four salts with nearly degenerate d orbitals Fe's Mössbauer splittings were mostly 1.6 to 3 times too large."}, "notes": ["The gradients are for atoms at rest. Vzz is the tensor's principal value of largest size. A coupling is the size of eQVzz/h, for the isotope's tabulated quadrupole moment Q (Stone, IAEA, INDC(NDS)-0833, 2021). A site's number counts its element's sites in the structure's order.", "Spin–orbit coupling is left out, which can move the gradients at and beside U. In our tests it moved some heavy elements' by next to nothing, and Bi's in Bi₂Se₃ by over half.", "The gradients are those of the magnetic state, whose order, uneven filling of the orbitals or slight distortion can give a site a gradient or an asymmetry that the structure's symmetry forbids. Where it makes a site's atoms differ, the largest is given. An NQR line leaves out the hyperfine field of that order, which would split it.", "Our tests had no ²H. Where water or a CH₃, NH₃ or NH₄ group turns, a measured coupling is an average, and can be far smaller.", "The remaining notes are on the crystal's structure and ground state.", "The ground state's moments on uranium are the spins alone, without the orbital moments that spin–orbit coupling brings. The real moments on uranium, and their order, may be quite different, or they may vanish.", "In our tests on UO₂, CeO₂ and CeF₃, the gap in r²SCAN+U was about 1 to 3 eV too narrow (against the measured gaps in Chen and Kaltsoyannis, J. Phys. Chem. C 126, 11426, 2022; Lukens et al., Chemical Science, 2023; and Itoh et al., Journal of Luminescence, 2009).", "With spin–orbit coupling a gap in r²SCAN+U is usually too narrow, so it needn't be nearer the real one than the gap without.", "r²SCAN+U can choose the wrong magnetic order, or give one to a crystal that really has none."], "caution": "Some of these results are doubtful; see the notes after them.", "structure": {"cell": {"a": 12.227, "b": 11.832, "c": 8.546, "beta": 128.94}, "sites": [["U", "2a", 0, 0, 0], ["U", "2a", 0.3757, 0, 0.6792], ["U", "4b", 0.1053, 0.3108, 0.5127], ["U", "4b", 0.2383, 0.3282, 0.1197], ["O", "2a", 0.0134, 0, 0.7247], ["O", "2a", 0.3279, 0, 0.9234], ["H", "4b", 0.3461, 0.0659, 1.0044], ["H", "4b", 0.4919, 0.4345, 0.6411], ["F", "2a", 0.1908, 0, 0.336], ["F", "2a", 0.5866, 0, 0.4375], ["F", "2a", 0.6615, 0, 0.9022], ["F", "2a", 0.7676, 0, 0.266], ["F", "4b", 0.0074, 0.3632, 0.9274], ["F", "4b", 0.1263, 0.1513, 0.0501], ["F", "4b", 0.1805, 0.3063, 0.3321], ["F", "4b", 0.1763, 0.2644, 0.8279], ["F", "4b", 0.2303, 0.1468, 0.6053], ["F", "4b", 0.3224, 0.3836, 0.7483], ["F", "4b", 0.3949, 0.1759, 0.1981], ["F", "4b", 0.4229, 0.3868, 0.131], ["F", "4b", 0.449, 0.1157, 0.5538], ["F", "4b", 0.4506, 0.328, 0.4542]], "relaxed_in": "r²SCAN+U (U = 1 eV on uranium)", "starting_structure": "a measured one from the Crystallography Open Database"}, "values": {"sites": {"U1": {"Vzz_1e21_V_per_m2": null}, "U2": {"Vzz_1e21_V_per_m2": null}, "U3": {"Vzz_1e21_V_per_m2": null}, "U4": {"Vzz_1e21_V_per_m2": null}, "O1": {"Vzz_1e21_V_per_m2": -15.6, "asymmetry": 0.63, "Vzz_axis": "at 87° to the line to its nearest atom, an H", "isotope": "17O", "quadrupole_coupling_size_MHz": 9.63, "highest_NQR_line_MHz": 2.71}, "O2": {"Vzz_1e21_V_per_m2": -15.7, "asymmetry": 0.64, "Vzz_axis": "at 86° to the line to its nearest atom, an H", "isotope": "17O", "quadrupole_coupling_size_MHz": 9.7, "highest_NQR_line_MHz": 2.72}, "H1": {"Vzz_1e21_V_per_m2": 3.87, "asymmetry": 0.13, "isotope": "2H", "quadrupole_coupling_size_MHz": 0.268, "highest_NQR_line_MHz": 0.21}, "H2": {"Vzz_1e21_V_per_m2": 3.81, "asymmetry": 0.14, "isotope": "2H", "quadrupole_coupling_size_MHz": 0.263, "highest_NQR_line_MHz": 0.206}, "F1": {"Vzz_1e21_V_per_m2": 7.89, "asymmetry": 0.03}, "F2": {"Vzz_1e21_V_per_m2": 6.61, "asymmetry": 0.2}, "F3": {"Vzz_1e21_V_per_m2": -3.13, "asymmetry": 0.85}, "F4": {"Vzz_1e21_V_per_m2": 4.98, "asymmetry": 0.2}, "F5": {"Vzz_1e21_V_per_m2": 5.2, "asymmetry": 0.1}, "F6": {"Vzz_1e21_V_per_m2": 7.2, "asymmetry": 0.05}, "F7": {"Vzz_1e21_V_per_m2": 6.79, "asymmetry": 0.02}, "F8": {"Vzz_1e21_V_per_m2": 6.45, "asymmetry": 0.17}, "F9": {"Vzz_1e21_V_per_m2": 6.95, "asymmetry": 0.18}, "F10": {"Vzz_1e21_V_per_m2": 6.83, "asymmetry": 0.31}, "F11": {"Vzz_1e21_V_per_m2": -4.8, "asymmetry": 0.46}, "F12": {"Vzz_1e21_V_per_m2": 6.3, "asymmetry": 0.39}, "F13": {"Vzz_1e21_V_per_m2": 6.98, "asymmetry": 0.14}, "F14": {"Vzz_1e21_V_per_m2": -5.17, "asymmetry": 0.4}}}, "ground_state": {"method": "r²SCAN+U", "program": "dft", "energy_above_hull_meV_per_atom": 0, "magnetic_order": "ferromagnetic", "kind_of_order_is_decided_in_this_method": false}, "notes_on_the_results": {"notes": ["In 10²¹ V/m², Vzz comes out as +30.1 (asymmetry 0.59) at U1, +21.7 (asymmetry 0.17) at U2, +23.2 (asymmetry 0.06) at U3 and +13.0 (asymmetry 0.28) at U4. That isn't given as a value, since the f shell may be partly filled, and this calculation can't be relied on for which of its orbitals are filled.", "By Löwdin's projections, O1's p orbital along the axis of Vzz holds 1.93 electrons, and the two across it 1.55 each on average; O2's p orbital along the axis of Vzz holds 1.93 electrons, and the two across it 1.55 each on average. These counts move charge from anions to cations, so they compare only between sites with like neighbours, and to about 0.03 electron. In our tests such counts followed large changes of a gradient, but not always those of about 10%.", "Where the asymmetry is near 1, Vzz's sign and axis say little.", "The remaining notes are on the crystal's structure and ground state.", "The magnetic order is undecided, since the lowest states are too close to rank with confidence.", "The gap depends on the order: in r²SCAN+U and on the same k-points, another state, with a net moment of 4.0 μB per formula unit, has a gap that is 0.06 eV wider.", "The electrons with a U may settle in several states, and this is the lowest that a search found in this cell.", "The ground state's band edges weren't searched for again with spin–orbit coupling, so its gap with that may be too wide."]}, "run_times": {"this_property": ["r²SCAN+U single point with electric field gradients (36 atoms, 96 k-points, spin-polarised): 4.0 min on 16 vCPUs (AMD EPYC).", "r²SCAN+U single point (36 atoms, 96 k-points, spin-polarised): 4.3 min on 16 vCPUs (AMD EPYC).", "Together these used 2.2 vCPU-hours."]}}